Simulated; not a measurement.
{"formula": "Sr2Ag3Sn", "space_group": "Pmc2_1", "property": "Mössbauer parameters", "of": {"nucleus": "119Sn"}, "method": {"name": "r²SCAN", "program": "dft", "known_error": "In our tests its isomer shifts missed 27 measured ones by 0.12 mm/s on average, and its splittings were typically a quarter off, and too large for tin(II)."}, "notes": ["The parameters are for atoms at rest. Velocities are for the γ ray of 23.87 keV. The splitting has the sign of eQVzz, for the excited level's tabulated quadrupole moment Q of −132 mb (Stone, IAEA, INDC(NDS)-0833, 2021).", "The isomer shift is against CaSnO₃ or SnO₂, from the density at the nucleus by a straight line that is fitted to the measured shifts of 27 sites. How well it ranks similar crystals hasn't been tested.", "Spin–orbit coupling is left out, which can move the gradients at and beside Sn. In our tests it moved some heavy elements' by next to nothing, and Bi's in Bi₂Se₃ by over half."], "values": {"sites": {"Sn": {"isomer_shift_mm_per_s": 1.89, "quadrupole_splitting_mm_per_s": -0.49, "Vzz_1e21_V_per_m2": 5.4, "asymmetry": 0.75, "Vzz_axis": "at 73° to its shortest bond (to Ag)"}}}, "structure": {"cell": {"a": 4.876, "b": 8.302, "c": 7.883}, "sites": [["Sr", "2a", 0, 0.0503, 0], ["Sr", "2b", 0.5, 0.4588, 0.0071], ["Ag", "2a", 0, 0.3339, 0.7011], ["Ag", "2a", 0, 0.3362, 0.3039], ["Ag", "2b", 0.5, 0.1606, 0.3178], ["Sn", "2b", 0.5, 0.1694, 0.6948]], "relaxed_in": "r²SCAN", "starting_structure": "a calculated one, made by putting other elements into a structure from the Materials Project or the Crystallography Open Database and relaxing it with the learned potential PET-OMat"}, "ground_state": {"method": "r²SCAN", "program": "dft", "energy_above_hull_meV_per_atom": 34, "magnetic_order": "none"}, "notes_on_the_results": {"notes": ["By Löwdin's projections, Sn's valence shell holds 1.40 s and 3.34 p electrons, of which the p orbital along the axis of Vzz holds 1.09 electrons, and the two across it 1.13 each on average. These counts move charge from anions to cations, so they compare only between sites with like neighbours, and to about 0.03 electron. In our tests an imbalance of under 0.2 electron followed the gradient poorly. In a few test crystals an s electron was worth about +3.6 mm/s of shift, and a p electron −0.4."]}, "run_times": {"this_property": ["r²SCAN single point with electric field gradients, 2 runs (12 atoms): 22 s (300 k-points) and 37 s (600 k-points) on 16 vCPUs (AMD EPYC).", "r²SCAN single point (12 atoms, 300 k-points): 32 s on 16 vCPUs (AMD EPYC).", "Together these used 24 vCPU-minutes."]}}